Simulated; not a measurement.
{"formula": "FrNp2O6", "space_group": "P-1", "property": "orbital make-up of the electronic states", "method": {"name": "r²SCAN+U (U = 1 eV on Np), with Löwdin's projections of the states", "program": "dft", "known_error": "We haven't tested it with a U on an f shell, and without a U another choice of orbitals often changes a share by 10 to 60% of itself, and typically moves a centre by 0.1 eV, or by 0.3 for an early metal's d and 0.7 for a metal's p."}, "notes": ["The DFT code projects the states on free atoms' orbitals, made orthogonal by Löwdin's method, and our own script averages over energy, so counts and shares are approximate.", "A shell's centre is the mean energy of the middle 80% of its filled states, over all its element's atoms, and its marks are the means around their 10% and 90% points. Its count includes its share of the bonds, so a formally empty shell has one too.", "What a shell has below the lowest energy that is counted, as in the 2s bands of N, O and F, is left out, so its count can be short.", "Energies are from the valence-band top, and states are counted down to −12 eV. A shell may have gaps between its marks, so its centre is a mean and needn't be a level. Weight in a distant band can pull a mark far out, and the centre too.", "The U lowers the filled states of the shell that it acts on and raises the empty ones, so these figures depend on its size.", "In reality the 5f states of Np are much changed by spin–orbit coupling and by correlation, which are left out, so their figures are only a rough guide.", "The shares of the highest filled and the lowest empty state are means over any states that are degenerate with them. Those within 0.3 eV can differ, since a flatter band nearby can outweigh that state.", "The rest of the states lies in shells that aren't named, such as most elements' outer s, or in no orbital, as between the atoms. Most metals' empty p shells aren't projected on, so their neighbours' counts and shares take in part of that weight.", "The d shell of Np is wide enough to take in part of the neighbours' states, so its weight in the filled states can be too high.", "The remaining notes are on the crystal's structure and ground state.", "Nearly all the compounds of Fr from which the hull is built are copies of like elements' compounds, so a missing competing phase is likelier than usual.", "The ground state's moments on neptunium are the spins alone, without the orbital moments that spin–orbit coupling brings. The real moments on neptunium, and their order, may be quite different, or they may vanish.", "With spin–orbit coupling a gap in r²SCAN+U is usually too narrow, so it needn't be nearer the real one than the gap without.", "r²SCAN+U can choose the wrong magnetic order, or give one to a crystal that really has none.", "With a U, an order of the f orbitals can distort a crystal far more than it really does."], "caution": "The crystal's structure or ground state is in some doubt; see the notes after the results.", "structure": {"cell": {"a": 7.903, "b": 7.912, "c": 7.921, "alpha": 89.86, "beta": 60.18, "gamma": 60.43}, "sites": [["Fr", "2i", 0.2454, 0.3893, 0.6239], ["Np", "1a", 0, 0, 0], ["Np", "1b", 0, 0, 0.5], ["Np", "1d", 0.5, 0, 0], ["Np", "1e", 0.5, 0.5, 0], ["O", "2i", 0.1348, 0.928, 0.6605], ["O", "2i", 0.2159, 0.709, 0.327], ["O", "2i", 0.2175, 0.0756, 0.9364], ["O", "2i", 0.2736, 0.0688, 0.289], ["O", "2i", 0.2914, 0.6678, 0.9137], ["O", "2i", 0.3674, 0.3318, 0.0572]], "relaxed_in": "r²SCAN+U (U = 1 eV on Np)", "starting_structure": "a guess, made by putting other elements into another crystal's structure, with its cell estimated from like compounds, by learned potentials and a fit to DFT's volumes"}, "values": {"filled_shells": {"Np 6d": {"electrons_per_atom": 1.6, "centre_eV": -3.9, "lower_mark_eV": -4.9, "upper_mark_eV": -2.6}, "Np 5f": {"electrons_per_atom": 3.6, "centre_eV": -1.77, "lower_mark_eV": -3.5, "upper_mark_eV": -0.2}, "O 2p": {"electrons_per_atom": 4.5, "centre_eV": -2.93, "lower_mark_eV": -4.4, "upper_mark_eV": -1.4}}, "shares_within_0.3_eV_of_the_valence_band_top_percent": {"Np 5f": 83, "O 2p": 14, "Np 6d": 1, "the rest": 2}, "shares_within_0.3_eV_of_the_conduction_band_bottom_percent": {"Np 5f": 89, "O 2p": 7, "Np 6d": 1, "the rest": 2}, "shares_of_the_highest_filled_state_percent": {"Np 5f": 81, "O 2p": 17, "the rest": 2}, "shares_of_the_lowest_empty_state_percent": {"Np 5f": 94, "O 2p": 3, "Np 6d": 2, "the rest": 1}, "other_spins_edge_below_the_valence_band_top_eV": 0.9, "other_spins_edge_above_the_conduction_band_bottom_eV": 0.11, "top_and_bottom_have_opposite_spins": false}, "ground_state": {"method": "r²SCAN+U", "program": "dft", "energy_above_hull_meV_per_atom": 0, "magnetic_order": "ferrimagnetic"}, "notes_on_the_results": {"notes": ["The remaining notes are on the crystal's structure and ground state.", "The crystal's relaxation began in space group Fd-3m with 18 atoms in the primitive cell, and didn't keep that symmetry.", "The electrons with a U may settle in several states, and this is the lowest that a search found in this cell."]}, "run_times": {"this_property": ["r²SCAN+U single point with density of states (18 atoms, 80 k-points, 810-point k-mesh for the density of states, spin-polarised): 5.8 min on 16 vCPUs (Intel Xeon)."]}}